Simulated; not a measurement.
{"formula": "LiV3OF11", "space_group": "P2_1", "property": "electric field gradients and quadrupole couplings", "method": {"name": "r²SCAN+U+rVV10 (U = 1 eV on V)", "program": "dft", "known_error": "In our tests on 74 crystals, none a known magnet or with a U, 83 quadrupole couplings lay typically 10% from the measured ones, but small ones can be far off, and in four salts with nearly degenerate d orbitals Fe's Mössbauer splittings were mostly 1.6 to 3 times too large."}, "notes": ["The gradients are for atoms at rest. Vzz is the tensor's principal value of largest size. A coupling is the size of eQVzz/h, for the isotope's tabulated quadrupole moment Q (Stone, IAEA, INDC(NDS)-0833, 2021). A site's number counts its element's sites in the structure's order.", "The gradients are those of the magnetic state, whose order, uneven filling of the orbitals or slight distortion can give a site a gradient or an asymmetry that the structure's symmetry forbids. Where it makes a site's atoms differ, the largest is given. An NQR line leaves out the hyperfine field of that order, which would split it.", "The remaining notes are on the crystal's structure and ground state.", "In our tests on five chlorides and bromides, the gap in r²SCAN with a U was up to 1.5 eV too narrow. We have tested no fluoride, whose gap may be several eV too narrow.", "r²SCAN+U+rVV10 can choose the wrong magnetic order, or give one to a crystal that really has none.", "A U can give moments to a compound with one d electron that really has none, as it does the metal SrVO₃, and VO₂, whose ions really pair."], "caution": "The crystal's structure or ground state is in some doubt; see the notes after the results.", "structure": {"cell": {"a": 5.307, "b": 4.958, "c": 14.49, "beta": 98.65}, "sites": [["Li", "2a", 0.214, 0, 0.5114], ["V", "2a", 0.0516, 0.2304, 0.6878], ["V", "2a", 0.2497, 0.6999, 0.9998], ["V", "2a", 0.4231, 0.2032, 0.3161], ["O", "2a", 0.1264, 0.0043, 0.2965], ["F", "2a", 0.0485, 0.3035, 0.5562], ["F", "2a", 0.0671, 0.3888, 1.0346], ["F", "2a", 0.1114, 0.0537, 0.7931], ["F", "2a", 0.2284, 0.571, 0.888], ["F", "2a", 0.2437, 0.5094, 0.3549], ["F", "2a", 0.2593, 0.907, 0.6409], ["F", "2a", 0.2697, 0.8258, 0.1121], ["F", "2a", 0.4133, 0.344, 0.2081], ["F", "2a", 0.3851, 0.4009, 0.7131], ["F", "2a", 0.4336, 0.01, -0.0339], ["F", "2a", 0.4665, 0.1087, 0.4406]], "relaxed_in": "r²SCAN+U+rVV10 (U = 1 eV on V)", "starting_structure": "a calculated one from the Materials Project"}, "values": {"sites": {"Li": {"Vzz_1e21_V_per_m2": 0.068, "asymmetry": 0.29, "isotope": "7Li", "quadrupole_coupling_size_MHz": 0.066, "highest_NQR_line_MHz": 0.033}, "V1": {"Vzz_1e21_V_per_m2": -7.06, "asymmetry": 0.59, "Vzz_axis": "at 83° to its shortest bond (to O)", "isotope": "51V", "quadrupole_coupling_size_MHz": 8.88, "highest_NQR_line_MHz": 1.83}, "V2": {"Vzz_1e21_V_per_m2": -3.74, "asymmetry": 0.03, "Vzz_axis": "towards a neighbouring F", "isotope": "51V", "quadrupole_coupling_size_MHz": 4.7, "highest_NQR_line_MHz": 1.01}, "V3": {"Vzz_1e21_V_per_m2": -3.08, "asymmetry": 0.49, "Vzz_axis": "at 86° to its shortest bond (to F)", "isotope": "51V", "quadrupole_coupling_size_MHz": 3.87, "highest_NQR_line_MHz": 0.808}, "O": {"Vzz_1e21_V_per_m2": 2.88, "asymmetry": 0.59, "isotope": "17O", "quadrupole_coupling_size_MHz": 1.78, "highest_NQR_line_MHz": 0.504}, "F1": {"Vzz_1e21_V_per_m2": 6.83, "asymmetry": 0.66}, "F2": {"Vzz_1e21_V_per_m2": 12.2, "asymmetry": 0.27}, "F3": {"Vzz_1e21_V_per_m2": 7.59, "asymmetry": 0.35}, "F4": {"Vzz_1e21_V_per_m2": 2.73, "asymmetry": 0.14}, "F5": {"Vzz_1e21_V_per_m2": 11.2, "asymmetry": 0.27}, "F6": {"Vzz_1e21_V_per_m2": 9.08, "asymmetry": 0.33}, "F7": {"Vzz_1e21_V_per_m2": 2.74, "asymmetry": 0.14}, "F8": {"Vzz_1e21_V_per_m2": 4.41, "asymmetry": 0.15}, "F9": {"Vzz_1e21_V_per_m2": 11.5, "asymmetry": 0.05}, "F10": {"Vzz_1e21_V_per_m2": 12.3, "asymmetry": 0.23}, "F11": {"Vzz_1e21_V_per_m2": 6.04, "asymmetry": 0.07}}}, "ground_state": {"method": "r²SCAN+U+rVV10", "program": "dft", "energy_above_hull_meV_per_atom": 32, "magnetic_order": "antiferromagnetic", "kind_of_order_is_decided_in_this_method": false}, "notes_on_the_results": {"notes": ["By Löwdin's projections, V1's d orbitals hold 3.04 electrons, and dxy + dx²−y² − (dxz + dyz)/2 − dz² is −0.25, with z along the axis of Vzz; V2's d orbitals hold 2.93 electrons, and dxy + dx²−y² − (dxz + dyz)/2 − dz² is +0.47, with z along the axis of Vzz; V3's d orbitals hold 2.97 electrons, and dxy + dx²−y² − (dxz + dyz)/2 − dz² is −0.34, with z along the axis of Vzz. These counts move charge from anions to cations, so they compare only between sites with like neighbours, and to about 0.03 electron. A positive imbalance makes Vzz more positive, but uneven p orbitals, which aren't counted, often outweigh it.", "The remaining notes are on the crystal's structure and ground state.", "The crystal's relaxation moved far from the starting structure.", "The magnetic order is undecided, since the lowest states are too close to rank with confidence.", "The electrons with a U may settle in several states, and this is the lowest that a search found in this cell."]}, "run_times": {"this_property": ["r²SCAN+U+rVV10 single point with electric field gradients (32 atoms, 112 k-points, spin-polarised): 3.9 min on 16 vCPUs (Intel Xeon).", "r²SCAN+U+rVV10 single point (32 atoms, 112 k-points, spin-polarised): 5.9 min on 16 vCPUs (Intel Xeon).", "Together these used 2.6 vCPU-hours."]}}